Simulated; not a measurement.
{"formula": "Rb2NiAuBr6", "space_group": "I4/mmm", "property": "effective masses", "method": {"name": "r²SCAN+U+rVV10 without spin–orbit coupling or phonons, as the bare bands' conductivity masses, averaged over each edge's carriers at 300 K", "program": "The DFT code and BoltzTraP2 26.3.1", "known_error": "We have no test on magnets, whose masses depend strongly on the functional and the U."}, "notes": ["A carrier's mass is the harmonic mean over directions.", "The distance to the next band is the least at one k-point, among the states within 0.1 eV of the edge.", "Spin–orbit coupling on its heavy atoms can change the masses markedly.", "The moments are held in their order, which a real crystal may have lost at 300 K. Another order, even of nearly the same energy, can halve or double a heavy mass.", "Values are capped at 50 mₑ. A heavier mass is only rough, and the interpolation's noise can make it far too light.", "These masses can depend strongly on the U, and with the same U two codes differed by a quarter in one of our tests. Real carriers in such a crystal may hop as small polarons, which are left out.", "The remaining notes are on the crystal's structure and ground state.", "In our tests on five chlorides and bromides, the gap in r²SCAN with a U was up to 1.5 eV too narrow.", "r²SCAN+U+rVV10 can choose the wrong magnetic order, or give one to a crystal that really has none."], "caution": "Some of these results are doubtful; see the notes after them.", "structure": {"cell": {"a": 7.332, "c": 10.984}, "sites": [["Rb", "4d", 0, 0.5, 0.25], ["Ni", "2a", 0, 0, 0], ["Au", "2b", 0, 0, 0.5], ["Br", "4e", 0, 0, 0.2195], ["Br", "8h", 0.2528, 0.2528, 0]], "relaxed_in": "r²SCAN+U+rVV10 (U = 2.4 eV on Ni)", "starting_structure": "a calculated one from the Open Quantum Materials Database"}, "values": {"electron_mass_mₑ": 1.5, "electron_masses_by_direction_mₑ": {"in the ab plane": 1.2, "along c": 2.4}, "electron_density_of_states_mass_mₑ": 4.7, "effective_density_of_conduction_states_at_300_K_per_cm3": 2.6e+20, "distance_to_the_next_conduction_band_of_its_spin_eV": 0.56, "hole_mass_mₑ": 0.46, "hole_masses_by_direction_mₑ": {"in the ab plane": 0.31, "along c": "over 50"}, "hole_density_of_states_mass_mₑ": 1.6, "effective_density_of_valence_states_at_300_K_per_cm3": 5e+19, "distance_to_the_next_valence_band_of_its_spin_eV": 0.47}, "ground_state": {"method": "r²SCAN+U+rVV10", "program": "dft", "energy_above_hull_meV_per_atom": 74, "magnetic_order": "antiferromagnetic"}, "notes_on_the_results": {"notes": ["Holes: 0.31 mₑ in the ab plane and 92 along c, with a harmonic mean of 0.46. Their density-of-states mass, with all bands and valleys, is 1.59 mₑ. At the edge's own wavevector, the next band of its spin lies 0.79 eV lower. Among the states within 0.1 eV of the edge, that vertical distance falls to about 0.47 eV.", "The gap of these bands, 0.45 eV, is well under HSE06's, 0.98, but HSE06 can overstate the gaps of such compounds, so either may be the nearer.", "The real crystal may be a metal, without these band edges.", "The magnetic cell is twice as large as the crystal's primitive cell. That folds the bands, so the next band can be the same one, brought from another wavevector."]}, "run_times": {"this_property": ["r²SCAN+U+rVV10 single point with band energies, 6 runs (20 atoms, 64 k-points, spin-polarised): from 25 s (bands at 18 k-points) to 2.2 min (bands at 320 k-points) on 16 vCPUs (Intel Xeon), summing to 9.1 min.", "BoltzTraP2, band interpolation and Boltzmann transport (20 atoms, 4 bands, 588 irreducible k-points): 9 s on 4 vCPUs (AMD EPYC).", "Together these used 2.4 vCPU-hours."]}}